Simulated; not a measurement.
{"formula": "Rb2CoNpO6", "space_group": "I4/mmm", "property": "refractive index and optical absorption", "method": {"name": "r²SCAN+U by independent particles, moved to HSE06's gap, without excitons, local fields, phonons or spin–orbit coupling", "program": "dft", "known_error": "We have no test on magnets, and in our tests on 54 other crystals with direct gaps over 1.2 eV, it missed the refractive index measured below the gap by 3% on average."}, "notes": ["The onsets share the error of HSE06's gap. In our tests on 44 magnetic insulators of 3d metals, HSE06 missed the measured gap, mostly an edge of absorption, by 0.7 eV on average, and was usually too wide.", "The remaining notes are on the crystal's structure and ground state.", "In our tests on oxides, the gap in r²SCAN with a U missed measured ones by 0.5 eV on average, and was about as often too wide as too narrow.", "r²SCAN+U can choose the wrong magnetic order, or give one to a crystal that really has none."], "caution": "Some of these results are doubtful; see the notes after them.", "structure": {"cell": {"a": 5.569, "c": 10.035}, "sites": [["Rb", "4d", 0, 0.5, 0.25], ["Co", "2a", 0, 0, 0], ["Np", "2b", 0, 0, 0.5], ["O", "4e", 0, 0, 0.3152], ["O", "8h", 0.2331, 0.2331, 0]], "relaxed_in": "r²SCAN+U (U = 2.3 eV on Co)", "starting_structure": "a calculated one from the Alexandria database"}, "values": {"refractive_index_at_long_wavelengths": 2.26, "electronic_permittivity": 5.13, "refractive_index_at_589_nm": 2.5, "refractive_index_at_589_nm_by_polarisation": {"across c": 2.71, "along c": 2.0}, "birefringence_at_long_wavelengths": 0.455, "birefringence_at_589_nm": 0.704, "abbe_number": null, "onset_of_direct_absorption_at_1_per_μm_eV": 2.76, "onset_above_band_gap_eV": 0.62, "onset_of_direct_absorption_at_10_per_μm_eV": 2.79, "direct_absorption_at_589_nm_per_μm": 0, "efficiency_of_an_ideal_solar_cell_0.5_μm_thick_by_direct_absorption_percent": 6.7}, "ground_state": {"method": "r²SCAN+U", "program": "dft", "energy_above_hull_meV_per_atom": 108, "magnetic_order": "antiferromagnetic"}, "notes_on_the_results": {"notes": ["Every transition is moved up by 1.44 eV, which makes the least direct gap 2.14 eV, as in HSE06. That is also its band gap.", "The transition across r²SCAN+U's least direct gap is forbidden or nearly so: its Kane energy 2|p|²/m is under 0.01 eV. The first transition at that point whose mean Kane energy is 1 eV or more lies 2.73 eV higher.", "Direct absorption that is under 1 per μm, but can still matter in a thick piece, begins at the least direct gap of 2.14 eV.", "Some polarisation reaches 1 per μm at 2.76 eV, and at 3.20 eV all of them do, a spread of 0.44 eV. By axis, it is first reached at 2.76 eV across c and 3.20 eV along c.", "Up to 9 eV, the mean ε₂, smoothed by 0.1 eV, has 5 peaks, of which the lowest in energy and the most prominent are 3.6 at 2.9 eV, 9.7 at 3.5 eV, 4.1 at 5.1 eV and 3.4 at 7.3 eV.", "The mean index rises by 0.3157 from 656 to 486 nm, for an Abbe number of 4.7, which doesn't count, since the crystal absorbs at or near those wavelengths.", "Sunlight (AM1.5G) offers 11.8 mA/cm² above the band gap of 2.14 eV, of which a film 500 nm thick on a mirror, with no reflection at its front, absorbs 4.1. With only the radiative loss of a perfect absorber with that gap, a film's efficiency would be 6.7%. That is as uncertain as the absorption near the edge.", "The shift exceeds the gap that it corrects, so the strength of the absorption near the edge is uncertain. Where that absorption is strong, the index is uncertain too, even at long wavelengths. In a magnet one shift for all transitions is crude, and those within an ion's own shell, which colour many such crystals, are missing. If p, d or f levels of Np form a band edge, spin–orbit coupling mixes them, which can brighten a weak or forbidden transition, though not one that parity forbids, and can shrink the spread between polarisations. r²SCAN+U misplaces the f levels of Np, so the transitions from or to them are unreliable.", "The order of its spins splits polarisations that the given structure makes alike, so the spread of the onsets is unsure, and the birefringence may owe something to that order.", "Spin–orbit coupling, which is left out, narrows the band gap by an estimated 0.09 eV, and may move the onsets by as much. The absorption at 589 nm could then be much stronger."]}, "run_times": {"this_property": ["HSE06 single point with band energies (20 atoms, 36 k-points, bands at 3 k-points, spin-polarised): 7.9 min on 16 vCPUs (Intel Xeon).", "r²SCAN+U single point with independent-particle optics, 2 runs (20 atoms, 128 k-points, spin-polarised): 57 s (1 k-point for the optics, 61 empty bands) and 17 min (99 empty bands, k·p interpolation between the k-points) on 16 vCPUs (Intel Xeon).", "Together these used 6.8 vCPU-hours."]}}